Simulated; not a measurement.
{"formula": "La3PdSn3Ge2", "space_group": "P-62m", "property": "Bader charges", "method": {"name": "r²SCAN, with Bader's analysis of the density", "program": "our DFT code", "known_error": "In our tests on over 100 crystals, our DFT code's and VASP's mean charges of an element differed by 0.01 e in the median, and by about 0.3 e at most, in perchlorates, where our DFT code's match a calculation with all the electrons."}, "notes": ["A Bader charge is not an oxidation state: in a salt it's usually smaller, and in an alloy it also counts how the atoms share the space.", "Our own script averages the atoms' charges, and gives any maximum of the density on a bond between two like atoms of a non-metal or metalloid to those atoms.", "Electrons between the atoms, as in an electride, count as an atom's unless the density has a maximum there.", "The values leave out spin–orbit coupling."], "structure": {"cell": {"a": 7.723, "c": 4.456}, "sites": [["La", "3f", 0.401, 0, 0], ["Pd", "1a", 0, 0, 0], ["Sn", "3g", 0.7599, 0, 0.5], ["Ge", "2d", "1/3", "2/3", 0.5]], "relaxed_in": "r²SCAN", "starting_structure": "a calculated one from the Alexandria database"}, "values": {"mean_charges_e": {"La": 1.42, "Pd": -0.86, "Sn": -0.33, "Ge": -1.2}, "mean_basin_volumes_Å3": {"La": 23.7, "Pd": 21.4, "Sn": 27.3, "Ge": 27.9}}, "ground_state": {"method": "r²SCAN", "program": "our DFT code", "energy_above_hull_meV_per_atom": 82, "magnetic_order": "none"}, "run_times": {"this_property": ["Our DFT code, r²SCAN single point with Bader charges (9 atoms, 539 k-points): 44 s on 4 vCPUs (AMD EPYC)."]}}